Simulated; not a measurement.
{"formula": "NbWS4", "space_group": "Pm", "property": "orbital make-up of the electronic states", "method": {"name": "r²SCAN+rVV10, with Löwdin's projections of the states", "program": "our DFT code", "known_error": "In our tests on 61 crystals, our DFT code and VASP agreed within 0.05 eV on a centre and 1 point on a share nine times in ten, but another choice of orbitals often changes a share by 10 to 60% of itself, and typically moves a centre by 0.1 eV, or by 0.3 for an early metal's d and 0.7 for a metal's p."}, "notes": ["Our DFT code projects the states on free atoms' orbitals, made orthogonal by Löwdin's method, and our own script averages over energy, so counts and shares are approximate.", "A shell's centre is the mean energy of the middle 80% of its filled states, over all its element's atoms, and its marks are the means around their 10% and 90% points. Its count includes its share of the bonds, so a formally empty shell has one too.", "Energies are from the Fermi level, and states are counted down to −17 eV. A shell may have gaps between its marks, so its centre is a mean and needn't be a level. Weight in a distant band can pull a mark far out, and the centre too.", "Densities of states are of both spins, and are converged to about 5%, except beside narrow peaks and in dips. Those at the Fermi level are averaged over about 0.1 eV, so beside a steep edge they take in its tail.", "The rest of the states lies in shells that aren't named, such as most elements' outer s, or in no orbital, as between the atoms. Most metals' empty p shells aren't projected on, so their neighbours' counts and shares take in part of that weight.", "These states are calculated without spin–orbit coupling, which would split W 5d."], "structure": {"cell": {"a": 5.662, "b": 3.26, "c": 6.361, "beta": 107.26}, "sites": [["Nb", "1a", 0, 0, 0], ["W", "1b", 0.4893, 0.5, -0.0003], ["S", "1a", 0.5717, 0, 0.7486], ["S", "1a", 0.7389, 0, 0.2506], ["S", "1b", 0.08, 0.5, 0.7417], ["S", "1b", 0.252, 0.5, 0.2571]], "relaxed_in": "r²SCAN+rVV10", "starting_structure": "a calculated one, made by putting other elements into a structure from the Materials Project or the Crystallography Open Database and relaxing it with the learned potential PET-OMat"}, "values": {"filled_shells": {"Nb 4d": {"electrons_per_atom": 4.1, "centre_eV": null, "lower_mark_eV": null, "upper_mark_eV": -0.3}, "W 5d": {"electrons_per_atom": 4.8, "centre_eV": null, "lower_mark_eV": null, "upper_mark_eV": -0.4}, "S 3p": {"electrons_per_atom": 4.3, "centre_eV": -3.25, "lower_mark_eV": -5.5, "upper_mark_eV": -1.2}}, "states_at_the_fermi_level_per_eV_per_atom": 0.36, "mean_states_per_eV_per_atom_in_ranges_from_the_fermi_level": {"−1.5 to 0 eV": 0.56, "−0.3 to 0 eV": 0.53, "0 to 0.3 eV": 0.33, "0 to 1.5 eV": 0.11}, "shares_at_the_fermi_level_percent": {"Nb 4d": 41, "W 5d": 33, "S 3p": 22, "the rest": 4}, "states_at_the_fermi_level_per_eV_per_atom_of_its_element": {"Nb 4d": 0.89, "W 5d": 0.71, "S 3p": 0.12}}, "ground_state": {"method": "r²SCAN+rVV10", "program": "our DFT code", "energy_above_hull_meV_per_atom": 14, "magnetic_order": "none"}, "notes_on_the_results": {"notes": ["Part of Nb 4d lies far down, among the s bands, which pull its lower mark down to −9.4 eV, and can pull its centre too, which comes out at −3.06 eV, so neither is given as a value.", "Part of W 5d lies far down, among the s bands, which pull its lower mark down to −8.6 eV, and can pull its centre too, which comes out at −3.19 eV, so neither is given as a value.", "Within 1.5 eV of the Fermi level the density of states, per eV and atom and averaged over about 0.1 eV, is highest (0.98) at −0.55 eV. It stays above half of that from −0.72 to −0.12 eV. Within 1.5 eV of the Fermi level it is lowest (0.000) at the upper end of that range."]}, "run_times": {"this_property": ["Our DFT code, r²SCAN+rVV10 single point with density of states (6 atoms, 462 k-points, 2,640-point k-mesh for the density of states): 40 s on 16 vCPUs (Intel Xeon)."]}}